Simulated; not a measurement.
{"formula": "Hf6CrSb2", "space_group": "P-62m", "property": "magnetic ordering temperature, exchange couplings and magnons", "method": {"name": "r²SCAN linear response, with a classical Monte Carlo", "program": "The DFT code and UppASD 6.0.2"}, "notes": ["The spins are turned slightly, with all the electrons free to relax, and the energy is mapped on E = −Σ J e·e over pairs of unit vectors, so a positive J favours parallel spins.", "The Curie–Weiss temperature is much rougher than an ordering temperature, and can have the wrong sign where couplings compete.", "A coupling's neighbours are the number of such pairs that an atom of its first site has, on average.", "The values leave out spin–orbit coupling.", "The remaining notes are on the crystal's structure and ground state.", "r²SCAN puts the magnetic metals Cr, Fe and Co too low in energy beside many of their compounds, so one that has been made can seem unstable, most of all where that element is among its competing phases.", "r²SCAN can give a metal moments that are too large, or that the real one lacks, and can choose the wrong order."], "caution": "Some of these results are doubtful; see the notes after them.", "values": {"curie_temperature_K": 125, "mean_field_temperature_K": 367, "curie_weiss_temperature_K": 367, "model_keeps_the_order": true, "magnon_bandwidth_meV": 178, "mean_spins_with_what_they_induce_μB": {"Cr": 2.54}, "chief_couplings": [{"pair": "Cr–Cr", "distance_Å": 3.71, "neighbours": 2, "J_meV": 51.4}, {"pair": "Cr–Cr", "distance_Å": 7.42, "neighbours": 2, "J_meV": -8.9}, {"pair": "Cr–Cr", "distance_Å": 7.68, "neighbours": 6, "J_meV": -1.1}, {"pair": "Cr–Cr", "distance_Å": 10.68, "neighbours": 12, "J_meV": 0.7}]}, "structure": {"cell": {"a": 7.677, "c": 3.71}, "sites": [["Hf", "3f", 0.3953, 0, 0], ["Hf", "3g", 0.757, 0, 0.5], ["Cr", "1a", 0, 0, 0], ["Sb", "2d", "1/3", "2/3", 0.5]], "relaxed_in": "r²SCAN", "starting_structure": "a calculated one from the Open Quantum Materials Database"}, "ground_state": {"method": "r²SCAN", "program": "dft", "energy_above_hull_meV_per_atom": 24, "magnetic_order": "ferromagnetic"}, "notes_on_the_results": {"notes": ["In this calculation it is a metal.", "All of one atom's couplings add up to: Cr +94.8 meV. The model fades them out between 12 and 24 Å, and each sum is of the faded ones, though the chief couplings are given whole.", "In the model this order is stable against every small turn, so no spiral, canting or other order lies lower.", "The magnons are from linear spin-wave theory without anisotropy, and the stiffness D of ħω = Dq² is 340 meV Å², the geometric mean of three principal values that run from 230 to 740. That is an exchange stiffness A of 1.8 pJ/m. But the long waves depend too much on distant couplings for that to be given as a value. The higher magnons would be broadened by the electrons' spin flips.", "The response is on a k-mesh of 637 points, with a smearing of 0.1 eV.", "A metal's distant couplings converge slowly. In our test on 142 metals of up to 16 atoms, by the force theorem, a k-mesh 1.5 times as fine, with the couplings faded out by 36 Å, changed the mean-field temperature by a median 1%. It changed those stiffnesses and magnon speeds that we would give as values by a median 3%, and one in ten by over 14%, and it reversed the order's stability against small turns in 9 of the metals."]}, "run_times": {"this_property": ["r²SCAN single point (9 atoms, 128 k-points, spin-polarised, light settings): 22 s on 4 vCPUs (AMD EPYC).", "r²SCAN single point with exchange couplings (9 atoms, 637 k-points, spin-polarised): 17 min on 16 vCPUs (Intel Xeon).", "UppASD, classical Heisenberg Monte Carlo temperature scan with the model's ground state and spin waves (1 spin and 156 couplings per cell, supercells of some thousands of spins): 2.6 min on 2 vCPUs (AMD EPYC).", "Together these used 4.6 vCPU-hours."]}}